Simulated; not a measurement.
{"formula": "Tl3Y3NpS8", "space_group": "R-3m", "property": "relaxed structure and formation energy", "method": {"name": "r²SCAN+rVV10", "program": "dft", "known_error": "On compounds of Pa to Cm in our tests, with or without rVV10, it missed over 50 measured formation enthalpies by 0.07 to 0.08 eV per atom and 147 volumes by 2.2% on average."}, "notes": ["A learned potential took the relaxation's first steps, and DFT finished it. No distortion of lower symmetry was looked for, except any that an order of spins or orbitals brings, so the crystal may be unstable against one.", "The values with spin–orbit coupling rest on a further run, with no atom moved and the spins started along c. All the others leave it out. With Pa to Cm we haven't tested the coupling's effect on the formation energy against measurement, and it can differ much between functionals and between programs.", "The hull is built from a list of measured and predicted phases of these elements, in the same method. Most of those were relaxed by a learned potential and then loosely by DFT, which in a few left the potential's cell as it was.", "In our tests the cohesive energies of 22 transition metals missed by 0.4 eV per atom on average, and a compound carries its elements' errors in proportion.", "In our tests the cohesive energies of Th to Cm missed by up to 1 eV per atom.", "Without spin–orbit coupling, which lowers free atoms of Tl, Pb, Bi and Po, the cohesive energy is too high.", "A label such as S1 counts that element's sites, in the structure's order.", "Our list of phases has no other structure of this formula, so none was compared.", "A partly filled 5f shell has several states in r²SCAN, and a calculation can end in one that is up to 0.1 eV per atom above the lowest, with another gap and another ranking of the magnetic orders.", "The moments on neptunium are the spins alone, without the orbital moment, which opposes the spin and is usually as large or larger. The real moments on neptunium, and their order, may be quite different, or they may vanish.", "Neptunium has no stable isotope, so this crystal is radioactive.", "r²SCAN+rVV10 can choose the wrong magnetic order, or give one to a crystal that really has none."], "structure": {"cell": {"a": 7.977, "c": 22.415}, "sites": [["Tl", "9d", 0.5, 0, 0.5], ["Y", "9e", 0.5, 0, 0], ["Np", "3a", 0, 0, 0], ["S", "6c", 0, 0, 0.2671], ["S", "18h", 0.1641, 0.8359, 0.0656]], "relaxed_in": "r²SCAN+rVV10", "before_relaxation": {"source": "a calculated one from the Alexandria database", "space_group": "R-3m", "cell": {"a": 8.038, "c": 22.719}, "sites": [["Tl", "9d", 0.5, 0, 0.5], ["Y", "9e", 0.5, 0, 0], ["Np", "3a", 0, 0, 0], ["S", "6c", 0, 0, 0.2676], ["S", "18h", 0.1634, 0.8366, 0.0645]]}}, "values": {"formation_energy_eV_per_atom": -1.741, "energy_above_hull_meV_per_atom": 19, "cohesive_energy_eV_per_atom": 5.05, "band_gap_eV": 1.1, "gap_is_direct": false, "least_direct_gap_eV": 1.24, "density_g_per_cm3": 5.54, "volume_Å3_per_atom": 27.45, "magnetic_order": "antiferromagnetic", "kind_of_order_is_decided_in_this_method": true, "net_moment_μB_per_formula_unit": 0.0, "formation_energy_with_spin_orbit_eV_per_atom": -1.707, "band_gap_with_spin_orbit_eV": 1.04, "dimensions_of_bonding": 3, "is_polar": false, "nearest_neighbours_Å": {"Np–S": 2.7, "Y–S": 2.74, "Tl–S": 3.22}, "neighbours": {"Tl": "6 S at 3.22 Å [TlS₆ octahedron, angles 75 to 105°]", "Y": "6 S (2 at 2.74 and 4 at 2.75 Å) [YS₆ octahedron, angles 85 to 95°]", "Np": "6 S at 2.70 Å [NpS₆ octahedron, angles 87 to 93°]", "S1": "3 Y at 2.74 Å and 3 Tl at 3.22 Å", "S2": "1 Np at 2.70 Å, 2 Y at 2.75 Å and 2 Tl at 3.22 Å"}, "shortest_distances_of_other_pairs_Å": {"Tl–Tl": 3.99, "Y–Y": 3.99, "Y–Np": 3.99}, "lowest_mixture_of_other_formulas": [{"formula": "TlYS2", "space_group": "R-3m", "share_of_atoms": 0.8, "formation_energy_eV_per_atom": -1.736, "structure_is_from": "the Materials Project"}, {"formula": "Np3S5", "space_group": "Pnma", "share_of_atoms": 0.133, "formation_energy_eV_per_atom": -2.07, "structure_is_from": "the Materials Project"}, {"formula": "NpS3", "space_group": "P2_1/m", "share_of_atoms": 0.067, "formation_energy_eV_per_atom": -1.421, "structure_is_by_analogy": true}], "energy_above_that_mixture_meV_per_atom": 19}, "notes_on_the_results": {"notes": ["Through its 6 S, Tl shares edges with 4 Tl, 4 Y and 2 Np, and corners with 6 Y. Through its 6 S, Y shares edges with 4 Tl, 4 Y and 2 Np, and corners with 6 Tl. Through its 6 S, Np shares edges with 6 Tl and 6 Y.", "The formation energy is relative to hcp Tl, hcp Y (ferromagnetic in r²SCAN+rVV10, unlike the real metal; the moments lower that metal by about 40 meV per Y atom), α-Np and orthorhombic S₈.", "Its gap is called direct or indirect in the zone of the magnetic cell, which is twice as large as the crystal's primitive cell and folds its bands. r²SCAN puts the filled 5f levels of neptunium too high and the empty ones too low, so the real gap may be much wider than r²SCAN's."]}, "run_times": {"relaxation_and_ground_state": ["The learned potential PET-OMat, first guess at the structure, which DFT may not use (15 atoms): 13 s on 4 vCPUs (AMD EPYC).", "r²SCAN+rVV10 single point, 2 runs (15 atoms): 32 s (5×5×5 k-mesh, light settings) and 87 s (25 k-points, spin-polarised) on 4 vCPUs (Intel Xeon).", "r²SCAN+rVV10 single point, 9 runs (spin-polarised): from 14 s (15 atoms, 128 k-points, light settings) to 98 s (15 atoms, 4×4×4 k-mesh, light settings) on 16 vCPUs, summing to 6.1 min.", "r²SCAN+rVV10 relaxation, 5 runs (spin-polarised): from 36 s (15 atoms, 245 k-points, 2 steps) to 3.5 min (30 atoms, 15 k-points, 5 steps) on 16 vCPUs, summing to 11 min.", "r²SCAN+rVV10 single point with band energies, 3 runs (30 atoms, spin-polarised): from 80 s (64 k-points, bands at 27 k-points) to 88 s (64 k-points, bands at 50 k-points) on 16 vCPUs, summing to 4.2 min.", "r²SCAN+rVV10+SOC single point with band energies (30 atoms, 15 k-points, bands at 11 k-points): 11 min on 16 vCPUs (Intel Xeon).", "Together these used 8.7 vCPU-hours."]}}